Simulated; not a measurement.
{"formula": "Ba2Ag3Te4", "space_group": "Cmce", "property": "orbital make-up of the electronic states", "method": {"name": "r²SCAN+rVV10, with Löwdin's projections of the states", "program": "our DFT code", "known_error": "In our tests on 61 crystals, our DFT code and VASP agreed within 0.05 eV on a centre and 1 point on a share nine times in ten, but another choice of orbitals often changes a share by 10 to 60% of itself, and typically moves a centre by 0.1 eV, or by 0.3 for an early metal's d and 0.7 for a metal's p."}, "notes": ["Our DFT code projects the states on free atoms' orbitals, made orthogonal by Löwdin's method, and our own script averages over energy, so counts and shares are approximate.", "A shell's centre is the mean energy of the middle 80% of its filled states, over all its element's atoms, and its marks are the means around their 10% and 90% points. Its count includes its share of the bonds, so a formally empty shell has one too.", "Energies are from the Fermi level, and states are counted down to −12 eV, or −17 for Ba 5p, Te 5s and Te 5p. A shell may have gaps between its marks, so its centre is a mean and needn't be a level. Weight in a distant band can pull a mark far out, and the centre too.", "Densities of states are of both spins, and are converged to about 5%, except beside narrow peaks and in dips. Those at the Fermi level are averaged over about 0.1 eV, so beside a steep edge they take in its tail.", "The rest of the states lies in shells that aren't named, such as most elements' outer s, or in no orbital, as between the atoms. Most metals' empty p shells aren't projected on, so their neighbours' counts and shares take in part of that weight.", "The empty d shell of Ba is projected on for the shares, and not for the counts.", "The d shell of Ba is wide enough to take in part of the neighbours' states, so its weight at the Fermi level can be too high.", "These states are calculated without spin–orbit coupling, which would split Ba 5p and Te 5p."], "values": {"filled_shells": {"Ag 4d": {"electrons_per_atom": 9.9, "centre_eV": -4.56, "lower_mark_eV": -5.2, "upper_mark_eV": -3.2}, "Ba 5p": {"electrons_per_atom": 6.0, "centre_eV": -13.85, "lower_mark_eV": -14.1, "upper_mark_eV": -13.1}, "Te 5s": {"electrons_per_atom": 1.9, "centre_eV": -11.26, "lower_mark_eV": -12.4, "upper_mark_eV": -8.8}, "Te 5p": {"electrons_per_atom": 5.0, "centre_eV": -2.81, "lower_mark_eV": -5.2, "upper_mark_eV": -1.1}}, "states_at_the_fermi_level_per_eV_per_atom": 0.064, "mean_states_per_eV_per_atom_in_ranges_from_the_fermi_level": {"−1.5 to 0 eV": 0.41, "−0.3 to 0 eV": 0.068, "0 to 0.3 eV": 0.066, "0 to 1.5 eV": 0.11}, "shares_at_the_fermi_level_percent": {"Te 5p": 81, "Ag 4d": 6, "Te 5s": 3, "Ba 5d": 3, "the rest": 7}, "states_at_the_fermi_level_per_eV_per_atom_of_its_element": {"Ag 4d": 0.012, "Ba 5d": 0.009, "Te 5s": 0.005, "Te 5p": 0.12}}, "structure": {"cell": {"a": 6.878, "b": 16.783, "c": 9.07}, "sites": [["Ag", "4a", 0, 0, 0], ["Ag", "8e", 0.25, 0.2119, 0.25], ["Ba", "8f", 0, 0.1203, 0.5683], ["Te", "8e", 0.25, 0.0439, 0.25], ["Te", "8f", 0, 0.1901, 0.9233]], "relaxed_in": "r²SCAN+rVV10", "starting_structure": "a calculated one from the Alexandria database"}, "ground_state": {"method": "r²SCAN+rVV10", "program": "our DFT code", "energy_above_hull_meV_per_atom": 25, "magnetic_order": "none"}, "notes_on_the_results": {"notes": ["Within 1.5 eV of the Fermi level the density of states, per eV and atom and averaged over about 0.1 eV, is highest (0.87) at −1.15 eV. Within 1.5 eV of the Fermi level it is lowest (0.064) at the Fermi level."]}, "run_times": {"this_property": ["Our DFT code, r²SCAN+rVV10 single point with density of states, 2 runs (18 atoms, 144 k-points, 968-point k-mesh for the density of states): 2.5 to 2.9 min each on 16 vCPUs (Intel Xeon).", "Of these, the runs added for the analysis of the shells (methods run: r²SCAN+rVV10) used 47 vCPU-minutes.", "Of these, the runs added for the analysis of the Fermi level (methods run: r²SCAN+rVV10) used 40 vCPU-minutes.", "A calculation may also rest on runs that weren't added for it."]}}